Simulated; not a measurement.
{"property": "binding of a point defect to a dislocation", "host": "Ge", "host_structure": "diamond-cubic", "dislocation": "perfect screw dislocation", "burgers_vector": "1/2⟨110⟩, 4.02 Å long", "line": "⟨110⟩", "form": "glide set, reconstructed with a double period, which in r²SCAN lies 0.06 eV/Å above the lowest form found", "defect": "interstitial O", "series": ["Interstitials at the perfect screw dislocation (glide set) in Ge, by defect", "Interstitial O at the dislocations of Ge, by dislocation", "Interstitial O at the perfect screw dislocation (glide set) in diamond-cubic elements, by host"], "definition": "The defect's energy in the perfect crystal less that at its best place found at the core, each over the same cell without it, so that a positive value means attraction. The defect is defined by the atoms added and removed, and may take any shape. The main value has the Fermi level 48% of the way up each method's own gap, which is about as near to the middle as the clean cores stay neutral in HSE06, and on each side the charge that HSE06 makes stable there, among those found. The cores' own bands keep their filling.", "cell": "A periodic cell of 576 atoms, 16.1 Å long along the line, has two straight dislocations of opposite sign. Each lies 20 Å from the nearest other, and the cell was strained to cancel its mean stress, except along the line. They were begun undissociated, and the cell is too small for widely split partials. One dislocation takes the defect.", "method": "Plane-wave PAW DFT in our DFT code, at 0 K, with no vibrations or spin–orbit coupling. Every run has a cutoff of 330 eV (the middle of its fade, and below the program's default for many elements), with our DFT code's larger frozen core for Ge, and Gaussian smearing of 0.01 eV. r²SCAN relaxed the structures, at its own lattice. The values in HSE06 and a dielectric-dependent r²SCAN hybrid (5.6% exact exchange, which is 1/ε∞ in r²SCAN) are single points on those. Each supercell's energy follows our DFT code's search for lower electronic states, magnetic ones included. The reference is a perfect supercell of 576 atoms with the same length along the line. Forces are under 0.02 eV/Å, at the k-point (¼, ¼, ¼). Charged cells have Kumagai and Oba's correction, with r²SCAN's static permittivity (a mean of 17.7), and the two cells are aligned by the potential at the atoms farthest from the cores. A charge counts only where our own test finds its carriers bound to the defect, and not spread through the cell or along a core. A carrier that only a hybrid's own relaxation would trap is missed.", "search": "At the core the learned potential PET-MAD made 96 relaxations, from unlike hollows and other places and from random leaps. At each charge of the main search another learned potential relaxed 76 starts. In 48 more in all, the interstitial had changed places with a near atom. DFT relaxed 7 structures: the lowest of those, and at other charges its own lowest. The perfect crystal was searched likewise, with 2 in DFT.", "known_errors": "This kind of calculation missed its small check against measurements. In Si, r²SCAN binds neutral O 44% and neutral B 90% more strongly than measured, and neutral Au 53% more weakly, though measurements average over sites. A weaker check of sites, mostly against images of nitride alloys, passed with 9 of 10: in eight cases in GaN, AlN and diamond (four from one experiment) r²SCAN puts the solute on the observed side of the core, as its size alone would, and in GaN it picks the dislocation that gathers more Al, but not the one that gathers more Mg. Binding energies in other hosts, and the charge levels, are unchecked. In 15 repeats, a cell with 1.8 times the atoms changed r²SCAN's binding by 0.025 eV (3%) on average, and by up to 0.08 eV (20%) for a charged dopant in GaAs. In 5, a longer line changed it by 0.016 eV (1%) on average. In 29 random cases, two searches from different seeds, one twice as wide and neither with exchanges of atoms, gave main values within 0.05 eV in 25. For a vacancy and an interstitial in SiC they differed by 0.6 and 0.7 eV (19 and 66%). In 6 cases the energy at some charge differed by over 0.1 eV, so the other charges and the levels are less sure. On 67 bindings in 14 semiconductors, r²SCAN in VASP differed by 0.024 eV (2%) on average, and at most by 0.18 eV (43%), for Cu in InP. That leaves out five in which VASP ended in another spin state, and those in which it gave no value. In 58 tests of r²SCAN, PBEsol and RPBE on small cells, these settings gave forces within 0.5% of those at 600 eV with the default cores.", "doubts": ["Some of these results are doubtful; see the notes after them."], "charge": {"at_the_core": 0, "in_the_perfect_crystal": 0}, "binding_energy_eV": {"r²SCAN": 1.28, "HSE06": 1.31, "dielectric-dependent r²SCAN hybrid": 1.31}, "agreement": "All find attraction. They span 0.03 eV, or 2% of their mean size.", "by_charge": {"+2": {"r²SCAN at the core": "leaves holes in a band", "r²SCAN in the perfect crystal": "not calculated"}, "0": {"r²SCAN at the core": "2 Ge at 1.82 Å, 0.0 μB", "r²SCAN in the perfect crystal": "2 Ge at 1.77 Å, 0.0 μB", "binding_eV": {"r²SCAN": 1.28, "HSE06": 1.31}}, "−2": {"r²SCAN at the core": "leaves electrons in a band", "r²SCAN in the perfect crystal": "not calculated"}}, "charge_levels": {"about": "Transitions between the charges that count, in eV above the perfect crystal's valence edge, so with no shallow, hydrogen-like ones. HSE06 has only the charges that r²SCAN makes stable in or near its gap, at the core or in the crystal. The core's are given only within the window in which the clean core stays neutral, as judged by the clean array's bands and by opening a bond to trap two carriers.", "r²SCAN": {"crystal's_gap": 0.34, "in_the_perfect_crystal": "none found", "window": [0.05, 0.15], "at_the_core": "none found", "binding_eV_with_the_Fermi_level_at_the_window's_ends": [1.28, 1.28]}, "HSE06": {"crystal's_gap": 0.77, "in_the_perfect_crystal": "none found", "window": [0.17, 0.42], "at_the_core": "none found", "binding_eV_with_the_Fermi_level_at_the_window's_ends": [1.31, 1.31]}}, "by_place": {"about": "r²SCAN's binding at each unlike place that it relaxed, with the charge 0 there and in the perfect crystal.", "columns": ["x from the core's middle (Å)", "y", "the clean site's volume (% over the crystal's)", "nearest atoms", "binding (eV)"], "rows": [[-0.2, 0.2, 3.5, "2 Ge at 1.82 Å", 1.28], [-2.6, -2.9, 2.9, "2 Ge at 1.79–1.81 Å", 1.15], [1.9, 2.6, 2.7, "2 Ge at 1.80 Å", 1.06], [0.6, -3.3, 2.3, "2 Ge at 1.78–1.79 Å", 0.52], [-4.1, -0.5, 0.8, "2 Ge at 1.78–1.80 Å", 0.47]]}, "structures_in_r²SCAN": {"about": "Of the main states. Atoms are given in Å from the guest, with z along the line, and at the core y normal to {111}. The crystal's nearest neighbours are 2.46 Å apart. An interstitial's clean site is the six nearest atoms of the clean cell. A Löwdin charge depends on its basis, and suits only a comparison of the two places.", "clean_core": {"period_ang": 8.03, "in_8.03_ang_of_line": {"rings_of_3_4_5_or_7_atoms": {"5": 4, "7": 8}, "atoms_without_their_four_usual_neighbours": {}}, "shortest_and_longest_bonds_ang": {"Ge–Ge": [2.4, 2.64]}, "least_and_greatest_bond_angle_deg": [92, 126]}, "at_the_core": {"ang_from_the_core's_middle": 0.3, "clean_site's_Voronoi_volume_percent_over_the_crystal's": 3.5, "electron's_potential_energy_at_the_clean_site_over_the_far_atoms'_eV": 0.02, "nearest_atoms": "2 Ge at 1.82 Å", "host_atoms_that_moved_over_0.3_bonds": 0, "Lowdin_charge_e": -0.73, "moment_added_to_the_cell_muB": 0.0, "atoms": ["O 0.00 0.00 0.00", "Ge -0.63 0.36 -1.66", "Ge -0.57 0.45 1.66", "Ge 1.11 -0.75 2.90", "Ge 1.07 -0.81 -2.90", "Ge -0.46 2.87 1.64", "Ge -2.84 -0.59 -1.64", "Ge 3.14 0.13 -1.78", "Ge -0.45 2.75 -2.33", "Ge -2.74 -0.55 2.32", "Ge 0.95 -3.02 1.77", "Ge -3.99 0.28 0.32", "Ge -1.66 3.64 -0.32", "Ge 1.90 3.46 1.05", "Ge 3.30 0.19 2.42", "Ge -2.59 -3.01 -1.05", "Ge 0.96 -3.20 -2.43", "Ge 3.09 2.57 -1.09", "Ge -1.35 -3.82 1.09", "Ge 4.29 -0.66 0.26", "Ge 2.10 -3.83 -0.27"]}, "in_the_perfect_crystal": {"nearest_atoms": "2 Ge at 1.77 Å", "host_atoms_that_moved_over_0.3_bonds": 0, "Lowdin_charge_e": -0.75, "moment_added_to_the_cell_muB": 0.0, "relaxation_volume_from_the_cell's_pressure_ang3": 13.6, "atoms": ["O 0.00 0.00 0.00", "Ge -0.51 -1.67 -0.28", "Ge -0.51 1.67 -0.28", "Ge 1.84 2.26 -0.31", "Ge 0.64 -2.26 1.78", "Ge 0.62 -2.17 -2.37", "Ge -1.76 2.17 1.75", "Ge 2.88 1.24 1.68", "Ge 2.88 -1.24 1.69", "Ge -1.74 2.09 -2.35", "Ge -2.92 -2.09 -0.30", "Ge 2.89 -1.23 -2.29", "Ge 2.89 1.25 -2.30", "Ge -0.55 1.22 3.68", "Ge -0.56 -1.25 3.68"]}}, "notes_on_the_results": {"doubts": ["In r²SCAN the clean cell would itself take up charge at that Fermi level, so the neutral line isn't the true reference there.", "Our DFT code warned of gap_may_close in HSE06 and the dielectric-dependent r²SCAN hybrid."]}, "run_times": ["r²SCAN relaxation of the host alone in the dipole's cell, with a search for lower electronic states, in our DFT code (576 atoms): 391 s on 32 vCPUs (AMD EPYC).", "a search of a defect's sites and shapes, with the learned potential PET-MAD, 2 runs (576 atoms): 339 to 506 s each on 16 vCPUs (AMD EPYC, Intel Xeon).", "r²SCAN relaxation of the defect in the dipole's cell, with a search for lower electronic states, in our DFT code, 7 runs (577 atoms): 31 to 44 s each on one H100.", "relaxations with a learned potential, and not DFT, 8 runs (577 atoms): 5 to 17 s each on one shared H100.", "HSE06 single point of the defect in the dipole's cell, with a search for lower electronic states, in our DFT code (577 atoms): 55 s on one H100.", "HSE06 single point of the host alone in the dipole's cell, with a search for lower electronic states, in our DFT code (576 atoms): 47 s on one H200.", "r²SCAN relaxation of carriers that the clean core traps, in the dipole's cell, with a search for lower electronic states, in our DFT code, 2 runs (576 atoms): 489 to 642 s each on 32 vCPUs (AMD EPYC).", "dielectric-dependent r²SCAN hybrid single point of the defect in the dipole's cell, with a search for lower electronic states, in our DFT code (577 atoms): 69 s on one H100.", "dielectric-dependent r²SCAN hybrid single point of the host alone in the dipole's cell, with a search for lower electronic states, in our DFT code (576 atoms): 63 s on one H100.", "r²SCAN relaxation of the host alone in the perfect supercell, with a search for lower electronic states, in our DFT code (576 atoms): 359 s on 32 vCPUs (AMD EPYC).", "r²SCAN relaxation of the defect in the perfect supercell, with a search for lower electronic states, in our DFT code, 2 runs (577 atoms): 594 to 640 s each on 32 vCPUs (AMD EPYC).", "HSE06 single point of the defect in the perfect supercell, with a search for lower electronic states, in our DFT code (577 atoms): 53 s on one H100.", "HSE06 single point of the host alone in the perfect supercell, with a search for lower electronic states, in our DFT code (576 atoms): 46 s on one H200.", "dielectric-dependent r²SCAN hybrid single point of the defect in the perfect supercell, with a search for lower electronic states, in our DFT code (577 atoms): 60 s on one H200.", "dielectric-dependent r²SCAN hybrid single point of the host alone in the perfect supercell, with a search for lower electronic states, in our DFT code (576 atoms): 62 s on one H200."]}